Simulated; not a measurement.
{"formula": "Y2Ge2O7", "space_group": "Fd-3m", "property": "point defect", "of": {"defect": "Y vacancy"}, "method": {"name": "HSE06 supercell at one k-point, with the atoms held where r²SCAN left them after a search in PBEsol, and corrected for its size", "program": "VASP 6.6.1, with our DFT code for the band gap and the permittivities, and pydefect 0.10.1 for the correction", "known_error": "This sort of defect wasn't checked systematically, but donors' levels deeper than 0.1 eV were 0.3 eV from measured ones on average, and anion vacancies' 0.5 eV; it binds localised holes less deeply than our study in r²SCAN, by up to 2 eV in the widest gaps."}, "notes": ["VASP then ran HSE06 on six of the defect's structures and on the perfect cell, with the atoms held. Those are the states that were stable in r²SCAN or might become so, and the hybrid hasn't tested any other charge. The valence-band top is the perfect cell's highest level, moved by r²SCAN's step from its k-point to the true top, and the gap of 5.2 eV is HSE06's by our DFT code.", "At a charge of −1 or above, the vacancy's holes can bond the anions around it in many ways. So further starting structures brought those anions together, or moved one towards the empty site. The most promising new structures, if any, were also relaxed in r²SCAN, and count where it finds them clearly lower. A still lower one isn't ruled out.", "Only the nearest neighbours are listed, so longer bonds may be left out.", "The remaining notes are on the crystal's structure and ground state.", "The gap in r²SCAN is typically 20 to 30% too narrow, by our tests."], "caution": "Some of these results are doubtful; see the notes after them.", "structure": {"origin_choice": 2, "cell": {"a": 9.915}, "sites": [["Y", "16c", 0, 0, 0], ["Ge", "16d", 0.5, 0.5, 0.5], ["O", "8a", 0.125, 0.125, 0.125], ["O", "48f", 0.4236, 0.125, 0.125]], "relaxed_in": "r²SCAN", "starting_structure": "a calculated one from the Materials Project"}, "values": {"host_band_gap_eV": 5.19, "stable_charges": null, "transition_levels": [{"charges": "+3/0", "above_valence_band_eV": 0.89, "below_conduction_band_eV": 4.3}, {"charges": "0/-3", "above_valence_band_eV": null, "below_conduction_band_eV": null}]}, "ground_state": {"method": "r²SCAN", "program": "our DFT code", "energy_above_hull_meV_per_atom": 0, "magnetic_order": "none"}, "notes_on_the_results": {"notes": ["Charges from +3 to −3 were calculated, in a supercell of 88 atoms whose images lie 9.9 Å apart. There, at one mean-value k-point, away from Γ, VASP relaxed 33 defect structures with PBEsol, and then, with r²SCAN, the best at each charge that the defect held. A relaxation stops, often at its first step in the second functional, once it is predicted to gain under 4 meV more in the first or 8 meV in the second, and that gain is counted. One that runs out of steps may have up to 50 meV left. The size correction (after Kumagai and Oba) uses a static permittivity of 16.7.", "The study in r²SCAN has these doubts. The closed shell at a charge of −1 came out unstable beside a stable open one, from whose structure it wasn't started. So a lower form or spin of it may have been missed, and its energy and levels aren't settled. With the Fermi level at the valence-band top, Ge on Y's site and a distant vacancy of Ge together cost 0.6 eV less, so there this vacancy may turn into such a pair. The charge +1 came out stable among r²SCAN's own states, so the level that skips it may be false. By this method a hole also traps itself in the perfect crystal, by 0.53 eV, so no more than the rest of its depth binds it to the defect. The hybrid ran only on its structures, so a level beside a charge of −1 isn't settled here either.", "As the Fermi level rises through the gap, the defect's charge seems to go from +3 to 0, then −3. (+3/0) lies 0.89 eV above the valence-band top and 4.30 eV below the conduction-band bottom. It takes more than one electron at once, and there the charge +2 lies at most 1.78 eV higher (as 0 with free holes) and +1 lies at most 0.89 eV higher (which is what a free hole adds to the charge of 0), so the size of any negative U isn't known. (0/−3) isn't settled, and came out 1.29 eV above the valence-band top and 3.90 eV below the conduction-band bottom. It takes more than one electron at once (negative U), and there the charge −1 lies 0.63 eV higher and −2 lies 0.00 eV higher.", "Counting from the valence-band top, the study from r²SCAN's energies, in the same gap, has (+3/0) at 0.81 eV; (0/−2) unsettled at 0.99 eV; (−2/−3) at 1.74 eV. That study's energy at a charge of −2 isn't plain r²SCAN's, whose self-interaction tends to spread a carrier. The trapped hole's energy is taken from its orbital, as calculated in the same structure without that carrier. Not all of that study's levels are settled.", "At a charge of −3, its 8 nearest O (at first 2.15 to 2.46 Å away) move by up to 0.2 Å outwards. At a charge of 0, with one unpaired electron and 68% of the atoms' spin on one O, one O atom nearby moves 1.5 Å towards the site, and then has 1 O at 1.38 Å. At a charge of +3, one O atom nearby moves 2.4 Å, into the empty site, and then has 2 O at 1.31 to 1.48 Å, while one other O atom moves 1.4 Å towards the site, and 4 atoms have between them formed 3 O–O bonds of 1.31 to 1.56 Å.", "At a charge of 0, HSE06 leaves a force of 1.4 eV/Å, net of any in the perfect cell, on an atom, so that state might gain up to some tenths of an eV by relaxing. With self-interaction taken out, the study in r²SCAN traps a hole 1.74 eV from the valence-band top, at a charge of −2. Methods can differ by half an eV or more on such a carrier, even on one structure.", "HSE06 often makes so wide a gap too narrow, by a few tenths of an eV or, in the widest, by over 2 eV, so levels may lie further from one edge or both than is given, and one just inside the true gap may be missed."]}, "run_times": {"this_property": ["Our DFT code, r²SCAN single point (22 atoms, 4×4×4 k-mesh): 6 s on 4 vCPUs (Intel Xeon 6975P-C).", "Our DFT code, HSE06 single point with band energies, 2 runs (22 atoms, 3×3×3 k-mesh, bands at 1 k-point): 18 to 24 s each on 16 vCPUs (AMD EPYC).", "Our DFT code, r²SCAN single point with band energies (22 atoms, 4×4×4 k-mesh, bands at 4 k-points): 7 s on 4 vCPUs (Intel Xeon 6975P-C).", "Our DFT code, r²SCAN DFPT Γ-point phonons, permittivity and Born charges with their ground state (22 atoms, 4×4×4 k-mesh, further k-points of its own for the field's response): 7.3 min on 4 vCPUs (AMD EPYC 7R43).", "pydefect, finite-size charge corrections, 49 runs: 2 to 8 s each on 4 vCPUs, summing to 2.4 min.", "Its runs, timed or not, include those on the perfect crystal, and the semilocal search for the defect's structures."]}}